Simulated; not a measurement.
{"subject": "A step of wet etching: the Si–O bond of Si(CH₃)(OH)₂–OSiH₃, attacked in water by HF₂⁻, with 6 further water molecules", "context": "The cluster is a free molecule that stands for one site of a low-k organosilicate, with no lattice to hold it. The etchant is met in buffered and dilute HF. Clusters and etchants are crossed systematically, so this needn't be a workable etch, and one step's rate isn't a film's etch rate.", "cluster_smiles": "C[Si:1](O)(O)[O:2][SiH3]", "etchant_smiles": "[F-:3].F", "numbered_atoms": "1 is the centre, 2 leaves it, and 3 or an atom like it attacks. Protons on N, O, S and halogens are free to move, so the names are of the starting forms.", "total_charge": -1, "method": {"search": "A learned potential (OrbMol-v2), with a correction for the solvent that we fitted to DFT, searched at random for the complexes, intermediates and saddles, with protons passing directly or by way of the other molecules. It kept only paths on which the named etchant breaks the named bond, though a water may bind the centre too, and which leave the cluster's other bonds whole. So an attack by another of the molecules, on another bond or on a capping group may be faster. Most of that search ran on a quicker network that we taught to copy the potential, which then refined the lowest. All structures are closed shells, so no path by way of radicals, or of the solid's own electrons and holes, was searched.", "structures_and_vibrations": "B3LYP-D4 in PySCF, in a C-PCM continuum of water with SMD's radii (but at least 2 Å for metals), then converged the lowest candidates, followed each saddle downhill to both its ends by relaxations in short steps, and gave the vibrations, by differences of its forces. Its basis is def2-SVP on H to F, and def2-TZVP on heavier atoms without the main groups' f functions, with diffuse functions on N, chalcogens and halogens. Every structure, vibration and energy here is from DFT or beyond. ", "energies": "Final energies are single points by PySCF, in the def2-TZVPD basis with density fitting, in SMD's continuum of water at 25 °C, with SMD18's radii for Br and I and at least 2 Å for each metal. Elements past Kr have def2's scalar-relativistic core potentials, and there is no other relativity, no spin–orbit coupling and no counterpoise correction. The second continuum is C-PCM, with 1.2 times the van der Waals radii (1.32 Å for H, and at least 2.4 Å for metals) and no surface tensions. The values in a vacuum are on the same structures. There most ions with two or more negative charges don't bind their last electrons, which only the basis holds in. CCSD(T) is a composite estimate of its basis limit in a vacuum, with ωB97M-V's solvation energy added: Hartree–Fock in quadruple zeta, MP2's correlation extrapolated from triple and quadruple zeta (both by PySCF), and Psi4's DLPNO-CCSD(T) less its local MP2 in triple zeta, with its normal cut-offs, but for a tight one on pairs and looser ones on triples. The bases are jun-cc-pV(n+d)Z for H, B to F and Al to Cl, cc-pwCVnZ for the d block, and aug-cc-pwCVnZ less its highest diffuse shell for the heavier p block, with core potentials from Cu on. The d block's outer cores and the heavier p block's d shells are correlated, and other cores are frozen. On 14 small reactions of ours, the local approximation was 0.014 eV (0.6% of their mean size) from canonical CCSD(T) on average, and at most 0.04 eV (3%), and bound every complex a little too weakly.", "charges_and_bond_orders": "Charges, Wiberg's bond orders (both in intrinsic atomic orbitals) and frontier levels are ωB97M-V's in SMD. Atoms are numbered by their lines in that point's own structure, and angles are in degrees.", "free_energies": "A free energy adds to each method's energy the zero-point and thermal terms of a rigid rotor and harmonic oscillator, with Grimme's free-rotor entropy for soft modes, at 1 mol/L. Each state is the lowest arrangement that was found for it, with no symmetry number or entropy of conformers, so values are for one bond. Changes of conformer and of hydrogen bonds, the moves of protons away from an intermediate's centre or within the reactants' and products' complexes, and a metal's uptake of water are all taken to be fast.", "barriers_and_rates": "The barrier is the largest rise in free energy along the path, from the separate reactants, their complex, or any intermediate that is reached before that rise's top. B3LYP-D4, with estimated thermal terms, judges which minima off the path are so reached. But where such a minimum seemed deep enough to raise the barrier, and its way in lay within about 30 kJ/mol of that top, ωB97M-V at 25 °C settles it for all methods. Every method's barrier is along the path that is lowest by ωB97M-V, which needn't be its own lowest. Rates are Eyring's, with no tunnelling or recrossing. The continuum is that of pure water at 25 °C at every temperature, which is a rough stand-in for a hot or concentrated bath, and its own entropy is counted in the energy. Bringing molecules together costs a gas's entropy here, so a barrier from the separate reactants probably grows too fast with temperature, by roughly 15 kJ/mol in 100 K, and these rates give no reliable activation energy."}, "known_errors": "These calculations missed their check against measurements, in every method. On 31 measured rates of molecules in water, ωB97M-V's barriers are 13 kJ/mol (17%) off on average, which is over a hundredfold in rate. It orders 49 of 53 clearly different pairs of molecules' rates rightly, but its differences are about as far off as the measured ones are large. Against 19 etch rates of Si, Ge and their compounds, each taken as one site's barrier, it's 27 kJ/mol (30%) off, and orders only 16 of 21 clear pairs rightly, so it doesn't predict selectivities. Its 22 activation energies are 30 kJ/mol (51%) too low on average. No molecule tested an oxidation, fluoride's attack on Si, or any bond of Si or Ge but Si–O, and nothing tested HfO₂, ZrO₂, a low-k film or any III–V compound but AlN. For Si–O bonds, ωB97M-V's barriers are 13 kJ/mol (19%) too high on average for four methylsiloxanes with H₃O⁺ and OH⁻, but 30 (30%) too low against six etch rates of silica. In our own tests, three new searches in place of the one, with an earlier and less thorough way of following them up, moved 102 barriers by 4 kJ/mol (6%) on average, 13 of them by over 10, and by at most 26. Converging and vibrating the structures again in a triple-zeta basis on every atom moved 21 smaller cases' barriers by 1.2 kJ/mol (1.4%) on average, and by at most 4. The forces leave out the grid's response. Adding it, on a finer grid, moved 34 structures' free energies by 0.3 kJ/mol on average (0.4% of a typical barrier), and by at most 3.", "separate_reactants": {"about": "The zero of every level is the cluster alone at 1 mol/L, and the etchant together with its waters at 1 mol/L, each in the continuum.", "cluster": {"centre": "Si2", "centre's_charge": 1.86, "centre's_neighbours": [{"atoms": "Si2–O5", "group": "O(Si), which leaves", "length_ang": 1.635, "bond_order": 0.72, "charge": -1.02, "hydrogen_bonds_accepted": 0}, {"atoms": "Si2–C1", "group": "CH₃", "length_ang": 1.839, "bond_order": 0.8, "charge": -0.94, "angle_from_the_leaving_atom": 112}, {"atoms": "Si2–O3", "group": "OH", "length_ang": 1.648, "bond_order": 0.75, "charge": -0.91, "hydrogen_bonds_accepted": 0, "angle_from_the_leaving_atom": 110}, {"atoms": "Si2–O4", "group": "OH", "length_ang": 1.653, "bond_order": 0.74, "charge": -0.92, "hydrogen_bonds_accepted": 0, "angle_from_the_leaving_atom": 104}], "highest_filled_eV": -10.98, "lowest_empty_eV": 0.73}, "etchant_with_its_waters": {"molecules": "HF₂⁻ + 6 H₂O", "highest_filled_eV": -11.17}}, "mechanism": "associative: the centre takes a new group, and the bond breaks afterwards", "lowest_path_found": [{"point": "the reactants' complex", "molecules": "Si₂CH₈O₃ + HF + F⁻ + 6 H₂O", "free_energy_at_25_C_kJ_per_mol": {"PBE0-D3(BJ)": 10.1, "r²SCAN-D4": 11.4, "LC-ωPBE-D3(BJ)": 17.3, "ωB97M-V in C-PCM": 18.8}, "energy_without_thermal_terms_by_ωB97M-V_kJ_per_mol": -35.9, "centre": "Si2", "centre's_charge": 1.82, "centre's_neighbours": [{"atoms": "Si2–O5", "group": "O(Si), which leaves", "length_ang": 1.642, "bond_order": 0.72, "charge": -1.01, "hydrogen_bonds_accepted": 0}, {"atoms": "Si2–C1", "group": "CH₃", "length_ang": 1.841, "bond_order": 0.81, "charge": -0.93, "angle_from_the_leaving_atom": 111}, {"atoms": "Si2–O3", "group": "OH", "length_ang": 1.648, "bond_order": 0.75, "charge": -0.91, "hydrogen_bonds_accepted": 1, "angle_from_the_leaving_atom": 109}, {"atoms": "Si2–O4", "group": "OH", "length_ang": 1.645, "bond_order": 0.75, "charge": -0.92, "hydrogen_bonds_accepted": 1, "angle_from_the_leaving_atom": 105}]}, {"point": "saddle 1", "what": "Between the two ends of its descents, Si2–F7 forms.", "unstable_mode_per_cm": "141i", "that_mode_mostly_changes": ["Si2–F7"], "free_energy_at_25_C_kJ_per_mol": {"ωB97M-V": 65.4, "PBE0-D3(BJ)": 62.3, "r²SCAN-D4": 58.2, "LC-ωPBE-D3(BJ)": 63.4, "ωB97M-V in C-PCM": 69.0}, "energy_without_thermal_terms_by_ωB97M-V_kJ_per_mol": 2.3, "centre": "Si2", "centre's_charge": 1.81, "centre's_neighbours": [{"atoms": "Si2–O5", "group": "O(Si), which leaves", "length_ang": 1.672, "bond_order": 0.65, "charge": -1.03, "hydrogen_bonds_accepted": 0}, {"atoms": "Si2–C1", "group": "CH₃", "length_ang": 1.856, "bond_order": 0.8, "charge": -0.92, "angle_from_the_leaving_atom": 106}, {"atoms": "Si2–O3", "group": "OH", "length_ang": 1.676, "bond_order": 0.69, "charge": -0.86, "hydrogen_bonds_accepted": 1, "angle_from_the_leaving_atom": 97}, {"atoms": "Si2–O4", "group": "OH", "length_ang": 1.668, "bond_order": 0.71, "charge": -0.88, "hydrogen_bonds_accepted": 1, "angle_from_the_leaving_atom": 97}, {"atoms": "Si2–F7", "group": "F", "length_ang": 2.279, "bond_order": 0.19, "charge": -0.72, "hydrogen_bonds_accepted": 1, "angle_from_the_leaving_atom": 171}]}, {"point": "intermediate 1", "what": "an adduct", "molecules": "Si₂CH₈O₃F⁻ + F⁻ + H₃O⁺ + 5 H₂O", "free_energy_at_25_C_kJ_per_mol": {"ωB97M-V": 51.9, "PBE0-D3(BJ)": 50.1, "r²SCAN-D4": 42.9, "LC-ωPBE-D3(BJ)": 52.3, "ωB97M-V in C-PCM": 53.9}, "energy_without_thermal_terms_by_ωB97M-V_kJ_per_mol": -17.5, "centre": "Si2", "centre's_charge": 1.8, "centre's_neighbours": [{"atoms": "Si2–O5", "group": "O(Si), which leaves", "length_ang": 1.743, "bond_order": 0.55, "charge": -1.04, "hydrogen_bonds_accepted": 0}, {"atoms": "Si2–C1", "group": "CH₃", "length_ang": 1.874, "bond_order": 0.77, "charge": -0.92, "angle_from_the_leaving_atom": 96}, {"atoms": "Si2–O3", "group": "OH", "length_ang": 1.695, "bond_order": 0.67, "charge": -0.85, "hydrogen_bonds_accepted": 1, "angle_from_the_leaving_atom": 91}, {"atoms": "Si2–O4", "group": "OH", "length_ang": 1.698, "bond_order": 0.68, "charge": -0.88, "hydrogen_bonds_accepted": 1, "angle_from_the_leaving_atom": 89}, {"atoms": "Si2–F7", "group": "F", "length_ang": 1.841, "bond_order": 0.4, "charge": -0.65, "hydrogen_bonds_accepted": 1, "angle_from_the_leaving_atom": 173}]}, {"point": "saddle 2", "what": "Between the two ends of its descents, Si2–O5 breaks and H34 moves from O14 to O5.", "unstable_mode_per_cm": "677i", "that_mode_mostly_changes": ["O5–H34", "O14–H34"], "free_energy_at_25_C_kJ_per_mol": {"ωB97M-V": 59.8, "PBE0-D3(BJ)": 55.2, "r²SCAN-D4": 50.6, "LC-ωPBE-D3(BJ)": 57.1, "ωB97M-V in C-PCM": 59.6}, "energy_without_thermal_terms_by_ωB97M-V_kJ_per_mol": 0.0, "centre": "Si2", "centre's_charge": 1.82, "centre's_neighbours": [{"atoms": "Si2–O5", "group": "OH(Si), which leaves", "length_ang": 2.051, "bond_order": 0.32, "charge": -0.94, "hydrogen_bonds_accepted": 0}, {"atoms": "Si2–C1", "group": "CH₃", "length_ang": 1.864, "bond_order": 0.79, "charge": -0.93, "angle_from_the_leaving_atom": 90}, {"atoms": "Si2–O3", "group": "OH", "length_ang": 1.663, "bond_order": 0.73, "charge": -0.89, "hydrogen_bonds_accepted": 1, "angle_from_the_leaving_atom": 87}, {"atoms": "Si2–O4", "group": "OH", "length_ang": 1.681, "bond_order": 0.69, "charge": -0.88, "hydrogen_bonds_accepted": 1, "angle_from_the_leaving_atom": 85}, {"atoms": "Si2–F7", "group": "F", "length_ang": 1.696, "bond_order": 0.51, "charge": -0.65, "hydrogen_bonds_accepted": 0, "angle_from_the_leaving_atom": 173}], "other_changing_bonds": [{"atoms": "O5–H34", "length_ang": 1.204, "bond_order": 0.42}, {"atoms": "O14–H34", "length_ang": 1.216, "bond_order": 0.42}]}, {"point": "the products' complex", "molecules": "SiCH₅O₂F + SiH₄O + F⁻ + 6 H₂O", "free_energy_at_25_C_kJ_per_mol": {"ωB97M-V": 12.3, "PBE0-D3(BJ)": 7.7, "r²SCAN-D4": 6.3, "LC-ωPBE-D3(BJ)": 14.1, "ωB97M-V in C-PCM": 13.0}, "energy_without_thermal_terms_by_ωB97M-V_kJ_per_mol": -44.6, "centre": "Si2", "centre's_charge": 1.88, "centre's_neighbours": [{"atoms": "Si2–O5", "group": "OH(Si), which leaves", "length_ang": 3.641, "bond_order": 0, "charge": -0.91, "hydrogen_bonds_accepted": 1}, {"atoms": "Si2–C1", "group": "CH₃", "length_ang": 1.834, "bond_order": 0.82, "charge": -0.94}, {"atoms": "Si2–O3", "group": "OH", "length_ang": 1.627, "bond_order": 0.79, "charge": -0.92, "hydrogen_bonds_accepted": 1}, {"atoms": "Si2–O4", "group": "OH", "length_ang": 1.638, "bond_order": 0.76, "charge": -0.91, "hydrogen_bonds_accepted": 1}, {"atoms": "Si2–F7", "group": "F", "length_ang": 1.63, "bond_order": 0.61, "charge": -0.59, "hydrogen_bonds_accepted": 0}], "imaginary_modes_counted_as_real_per_cm": ["57i", "13i"]}], "barrier": {"at_25_C_kJ_per_mol": {"ωB97M-V": 65.4, "PBE0-D3(BJ)": 62.3, "r²SCAN-D4": 58.2, "LC-ωPBE-D3(BJ)": 63.4, "ωB97M-V in C-PCM": 69.0}, "range_over_the_methods_kJ_per_mol": 10.8, "that_range_as_percent_of_ωB97M-V's_barrier": 17, "by_ωB97M-V_it_runs": "from the separate reactants to saddle 1", "its_parts_by_ωB97M-V_kJ_per_mol": {"energy_in_a_vacuum": -17.6, "the_continuum": 19.9, "zero_point_energy": 8.2, "thermal_enthalpy": -1.4, "minus_T_times_entropy": 56.3}, "the_same_rise_by_the_structures'_B3LYP-D4_kJ_per_mol": 57.5}, "rates": [{"celsius": 25, "barrier_by_ωB97M-V_kJ_per_mol": 65.4, "log10_of_the_rate_per_second_with_1_mol_per_L_of_etchant": {"ωB97M-V": 1.3, "PBE0-D3(BJ)": 1.9, "r²SCAN-D4": 2.6, "LC-ωPBE-D3(BJ)": 1.7, "ωB97M-V in C-PCM": 0.7}, "log10_of_the_dilute_rate_constant_from_the_separate_reactants_by_ωB97M-V_L_per_mol_s": 1.3}, {"celsius": 80, "barrier_by_ωB97M-V_kJ_per_mol": 76.6, "log10_of_the_rate_per_second_with_1_mol_per_L_of_etchant": {"ωB97M-V": 1.5, "PBE0-D3(BJ)": 2.0, "r²SCAN-D4": 2.6, "LC-ωPBE-D3(BJ)": 1.8, "ωB97M-V in C-PCM": 1.0}}], "net_reaction": {"about": "That bond's reaction with the neutral reagent, between separate molecules in the continuum with no explicit water, each at 1 mol/L but for water, which is pure. Against eight measured equilibria, ωB97M-V's net reactions are 28 kJ/mol (109%) too favourable for the four in which HF replaces a borate's OH, and 6 (47%) off on average for the rest. Against the NBS tables (Wagman et al., J. Phys. Chem. Ref. Data 11, Suppl. 2, 1982), ωB97M-V in SMD hydrates a lone HF 14 kJ/mol (43%) too weakly, and a water 4 kJ/mol (16%) too strongly, which by itself makes the side with HF too high.", "smiles": "C[Si](O)(O)O[SiH3] + F >> C[Si](O)(O)F + O[SiH3]", "free_energy_at_25_C_kJ_per_mol": {"ωB97M-V": -34.7, "PBE0-D3(BJ)": -32.7, "r²SCAN-D4": -36.9, "LC-ωPBE-D3(BJ)": -32.0, "CCSD(T)": -32.4, "ωB97M-V in C-PCM": -31.3}, "energy_without_thermal_terms_by_ωB97M-V_kJ_per_mol": -27.6}, "other_saddles_or_held_points": {"about": "These are the structures' own B3LYP-D4 energies, with no thermal terms, above the reactants' complex. None is on the paths above.", "list": [{"between": ["intermediate 1", "an adduct"], "is_a_saddle": true, "energy_kJ_per_mol": 55.7, "changing_bonds_ang": ["O–H 1.15", "O–H 1.27"]}, {"between": ["the products' complex", "an adduct"], "is_a_saddle": true, "energy_kJ_per_mol": 62.6, "changing_bonds_ang": ["Si–O 2.22"]}, {"between": ["the reactants' complex", "an adduct"], "is_a_saddle": true, "energy_kJ_per_mol": 64.0, "changing_bonds_ang": ["Si–F 2.27", "O–H 1.56", "O–H 1.02"]}, {"between": ["intermediate 1", "an adduct"], "is_a_saddle": true, "energy_kJ_per_mol": 64.3, "changing_bonds_ang": ["O–H 1.20", "O–H 1.23"]}]}, "starts_in_the_search": 9871, "series": ["Si–OSiH₃, with OH or CH₃ on the centre, in which what changes is the number of CH₃ groups on the centre", "Si(OH)₂R–OSiH₃, in which what changes is the group R on the centre", "Si(CH₃)(OH)₂–OSiH₃ with each etchant"], "structures_ang": {"the separate cluster": ["C -0.397 -0.706 -1.971", "Si 0.187 -0.639 -0.228", "O 1.637 -1.423 -0.179", "O -0.876 -1.294 0.856", "O 0.368 0.902 0.288", "Si 0.000 2.008 1.450", "H -0.552 -1.749 -2.290", "H -1.351 -0.166 -2.078", "H 0.341 -0.245 -2.646", "H 2.095 -1.509 0.671", "H -1.137 -2.221 0.750", "H 0.542 1.575 2.761", "H 0.614 3.298 1.059", "H -1.471 2.168 1.558"], "the reactants' complex": ["C -1.367 -2.589 1.241", "Si -0.303 -1.092 1.373", "O 0.886 -1.215 0.238", "O -1.137 0.317 1.205", "O 0.390 -0.993 2.859", "Si 1.052 -0.012 4.000", "F 3.057 1.189 -2.491", "F -2.560 0.709 -0.828", "O 0.850 0.802 -3.219", "O 2.609 0.827 0.159", "O -0.745 2.343 -1.769", "O 0.188 -1.639 -2.410", "O -2.541 -1.406 -2.302", "O 0.482 2.492 0.784", "H -1.828 -2.645 0.242", "H -2.172 -2.563 1.992", "H -0.775 -3.505 1.397", "H 1.563 -0.479 0.189", "H -1.733 0.448 0.392", "H 2.370 0.490 3.542", "H 1.228 -0.804 5.239", "H 0.160 1.142 4.270", "H 0.243 1.400 -2.683", "H 0.601 -0.136 -2.954", "H -2.936 -2.122 -1.782", "H 2.024 1.007 -2.844", "H 1.974 1.540 0.400", "H -0.260 2.558 -0.945", "H -1.476 1.742 -1.457", "H -0.802 -1.622 -2.391", "H 0.450 -1.563 -1.463", "H 2.833 0.989 -0.785", "H -2.592 -0.597 -1.716", "H -0.143 1.784 1.075", "H 0.413 3.200 1.441"], "saddle 1": ["C 2.464 1.437 -2.150", "Si 1.406 0.381 -1.049", "O -0.149 0.933 -0.754", "O 2.157 -0.460 0.180", "O 0.988 -0.952 -1.968", "Si 0.257 -1.437 -3.343", "F 1.812 2.033 0.468", "F -3.126 0.089 1.636", "O -0.874 -0.441 3.052", "O 0.428 1.972 2.600", "O 0.538 -2.261 1.562", "O -2.132 2.644 1.662", "O -2.282 -0.568 -0.474", "O -1.392 -2.988 -0.148", "H 2.032 2.444 -2.256", "H 2.558 0.992 -3.153", "H 3.474 1.551 -1.728", "H -0.166 1.708 -0.168", "H 2.469 0.165 0.855", "H -0.245 -2.821 -3.153", "H 1.218 -1.429 -4.476", "H -0.887 -0.554 -3.689", "H -1.464 0.003 -0.612", "H -0.374 0.400 2.939", "H -1.726 -0.280 2.586", "H 0.872 2.466 3.304", "H 1.028 2.019 1.791", "H 0.026 -1.627 2.127", "H 1.154 -1.683 1.058", "H -1.231 2.481 2.019", "H -2.544 1.753 1.650", "H -1.953 -1.526 -0.399", "H -2.704 -0.273 0.517", "H -1.006 -3.381 -0.946", "H -0.623 -2.791 0.459"], "intermediate 1": ["C 2.313 1.439 -2.185", "Si 1.327 0.558 -0.857", "O -0.321 0.919 -0.692", "O 2.108 -0.447 0.268", "O 0.946 -0.851 -1.810", "Si 0.312 -1.228 -3.251", "F 1.644 1.927 0.333", "F -3.057 0.224 1.590", "O -0.923 -0.453 3.080", "O 0.613 1.884 2.775", "O 0.486 -2.267 1.563", "O -1.641 2.512 1.212", "O -2.320 -0.646 -0.513", "O -1.415 -3.050 -0.144", "H 1.662 1.643 -3.053", "H 3.122 0.783 -2.546", "H 2.755 2.392 -1.860", "H -0.594 1.624 -0.064", "H 2.479 0.048 1.012", "H -0.350 -2.559 -3.171", "H 1.358 -1.307 -4.309", "H -0.706 -0.238 -3.704", "H -1.484 -0.069 -0.666", "H -0.364 0.352 3.035", "H -1.736 -0.220 2.570", "H 1.144 2.365 3.426", "H 1.113 1.919 1.924", "H -0.030 -1.645 2.136", "H 1.096 -1.674 1.063", "H -0.954 2.446 1.906", "H -2.226 1.736 1.379", "H -1.997 -1.604 -0.396", "H -2.699 -0.295 0.438", "H -1.009 -3.391 -0.956", "H -0.654 -2.829 0.467"], "saddle 2": ["C 2.130 1.090 -2.658", "Si 1.244 1.168 -1.019", "O 1.693 0.157 0.222", "O -0.163 2.079 -0.888", "O -0.009 -0.331 -1.642", "Si 0.087 -1.409 -2.892", "F 2.133 2.448 -0.351", "F -1.005 -2.623 1.483", "O -2.836 1.019 1.450", "O 0.962 0.904 2.789", "O -0.804 -1.086 3.575", "O -0.781 2.766 1.735", "O 1.378 -2.527 0.476", "O -1.805 -0.882 -0.120", "H 2.925 1.849 -2.712", "H 1.436 1.266 -3.494", "H 2.599 0.105 -2.814", "H 1.492 -0.810 0.171", "H -0.955 1.652 -1.243", "H -0.082 -0.732 -4.201", "H -1.002 -2.402 -2.718", "H 1.390 -2.119 -2.890", "H 1.414 -3.112 -0.295", "H -2.141 1.714 1.602", "H -3.580 1.486 1.042", "H 0.349 0.186 3.080", "H 1.275 0.620 1.899", "H -0.901 -1.695 2.791", "H -1.672 -0.667 3.673", "H -0.149 2.163 2.201", "H -0.537 2.660 0.788", "H -2.160 -0.124 0.427", "H 0.461 -2.639 0.855", "H -0.889 -0.573 -0.858", "H -1.498 -1.601 0.535"], "the products' complex": ["C 3.561 1.398 -0.354", "Si 2.048 0.378 -0.541", "O 1.668 -0.312 0.883", "O 0.827 1.267 -1.176", "O -1.022 -0.162 -2.424", "Si -0.630 -1.261 -3.599", "F 2.315 -0.824 -1.610", "F -0.377 -1.755 1.228", "O -2.838 1.399 1.130", "O 0.694 1.471 2.893", "O -1.538 -0.194 3.080", "O -0.549 2.813 0.770", "O 0.334 -3.898 -0.145", "O -2.332 -0.902 -0.321", "H 3.366 2.240 0.328", "H 3.880 1.806 -1.326", "H 4.385 0.799 0.064", "H 0.846 -0.894 0.995", "H 0.109 0.781 -1.673", "H -1.802 -1.544 -4.466", "H -0.162 -2.537 -3.004", "H 0.448 -0.653 -4.412", "H 0.063 -3.121 0.405", "H -2.068 2.005 0.956", "H -3.632 1.955 1.127", "H -0.100 0.920 3.095", "H 1.200 0.899 2.278", "H -2.122 0.350 2.510", "H -1.132 -0.839 2.452", "H -0.093 2.452 1.567", "H -0.103 2.355 0.025", "H -2.613 -0.078 0.141", "H 0.561 -4.587 0.496", "H -1.578 -0.462 -1.627", "H -1.611 -1.266 0.255"]}, "run_times": ["search by a learned potential (OrbMol-v2) plus a model of solvation (35 atoms): 888 s on 32 vCPUs (AMD EPYC).", "convergence of saddles, with the descents to their ends, by B3LYP-D4 in C-PCM water, in PySCF, 6 runs (35 atoms): 644 to 1,201 s each on 16 vCPUs (AMD EPYC, Intel Xeon).", "relaxation of the lowest candidates by B3LYP-D4 in C-PCM water, in PySCF, 3 runs (35 atoms): 511 to 1,388 s each on 16 vCPUs (Intel Xeon).", "vibrations by B3LYP-D4 in C-PCM water, in PySCF, 5 runs (35 atoms): 868 to 1,306 s each on 32 vCPUs (AMD EPYC).", "def2-TZVPD single points in PySCF, in four functionals in SMD water, and in ωB97M-V also in C-PCM and a vacuum, 7 runs (35 atoms): 712 to 1,917 s each on 8 vCPUs (AMD EPYC, Intel Xeon).", "search by a learned potential (OrbMol-v2) plus a model of solvation, 2 runs (14 to 21 atoms): 100 to 1,103 s each on 16 vCPUs (AMD EPYC, Intel Xeon).", "relaxation of the lowest candidates by B3LYP-D4 in C-PCM water, in PySCF, 5 runs (2 to 21 atoms): 12 to 281 s each on 4 vCPUs (AMD EPYC).", "vibrations by B3LYP-D4 in C-PCM water, in PySCF, 4 runs (2 to 14 atoms): 7 to 393 s each on 4 vCPUs (AMD EPYC, Intel Xeon).", "vibrations by B3LYP-D4 in C-PCM water, in PySCF (21 atoms): 340 s on 16 vCPUs (AMD EPYC).", "search by a learned potential (OrbMol-v2) plus a model of solvation, 3 runs (2 to 10 atoms): 11 to 195 s each on 4 vCPUs (AMD EPYC).", "def2-TZVPD single points in PySCF, in four functionals in SMD water, and in ωB97M-V also in C-PCM and a vacuum, 5 runs (2 to 21 atoms): 11 to 374 s each on 4 vCPUs (AMD EPYC)."]}